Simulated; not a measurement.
{"formula": "Li4Y3UTe8", "space_group": "R-3m", "property": "electric field gradients and quadrupole couplings", "method": {"name": "r²SCAN+rVV10", "program": "dft", "known_error": "In our tests on 74 crystals, none a known magnet or with a U, 83 quadrupole couplings lay typically 10% from the measured ones, but small ones can be far off, and in four salts with nearly degenerate d orbitals Fe's Mössbauer splittings were mostly 1.6 to 3 times too large."}, "notes": ["The gradients are for atoms at rest. Vzz is the tensor's principal value of largest size. A coupling is the size of eQVzz/h, for the isotope's tabulated quadrupole moment Q (Stone, IAEA, INDC(NDS)-0833, 2021). A site's number counts its element's sites in the structure's order.", "Spin–orbit coupling is left out, which can move the gradients at and beside U and Te. In our tests it moved some heavy elements' by next to nothing, and Bi's in Bi₂Se₃ by over half.", "The gradients are those of the magnetic state, whose order, uneven filling of the orbitals or slight distortion can give a site a gradient or an asymmetry that the structure's symmetry forbids. Where it makes a site's atoms differ, the largest is given. An NQR line leaves out the hyperfine field of that order, which would split it.", "The remaining notes are on the crystal's structure and ground state.", "A partly filled 5f shell has several states in r²SCAN, and a calculation can end in one that is up to 0.1 eV per atom above the lowest, with another gap and another ranking of the magnetic orders.", "The ground state's moments on uranium are the spins alone, without the orbital moments that spin–orbit coupling brings. The real moments on uranium, and their order, may be quite different, or they may vanish.", "The ground state's band edges weren't searched for again with spin–orbit coupling, so its gap with that may be too wide. The ground state's two gaps alone don't show whether spin–orbit coupling has inverted the bands.", "With spin–orbit coupling a gap in r²SCAN+rVV10 is usually too narrow, unless the bands are inverted, so it needn't be nearer the real one than the gap without.", "r²SCAN+rVV10 can choose the wrong magnetic order, or give one to a crystal that really has none."], "caution": "The crystal's structure or ground state is in some doubt; see the notes after the results.", "structure": {"cell": {"a": 8.699, "c": 21.082}, "sites": [["Li", "3a", 0, 0, 0], ["Li", "9e", 0.5, 0, 0], ["Y", "9d", 0.5, 0, 0.5], ["U", "3b", 0, 0, 0.5], ["Te", "6c", 0, 0, 0.2515], ["Te", "18h", 0.1637, 0.8363, 0.0806]], "relaxed_in": "r²SCAN+rVV10", "starting_structure": "a calculated one from the Alexandria database"}, "values": {"sites": {"Li1": {"Vzz_1e21_V_per_m2": 0.008, "asymmetry": 0.02, "Vzz_axis": "along c", "isotope": "7Li", "quadrupole_coupling_size_MHz": 0.0075, "highest_NQR_line_MHz": 0.0037}, "Li2": {"Vzz_1e21_V_per_m2": 0.008, "asymmetry": 0.45, "Vzz_axis": "at 54° to its shortest bond (to Te)", "isotope": "7Li", "quadrupole_coupling_size_MHz": 0.0075, "highest_NQR_line_MHz": 0.0039}, "Y": {"Vzz_1e21_V_per_m2": -0.46, "asymmetry": 0.24}, "U": {"Vzz_1e21_V_per_m2": null}, "Te1": {"Vzz_1e21_V_per_m2": -0.83, "asymmetry": 0.01}, "Te2": {"Vzz_1e21_V_per_m2": -4.75, "asymmetry": 0.19}}}, "ground_state": {"method": "r²SCAN+rVV10", "program": "dft", "energy_above_hull_meV_per_atom": 9, "magnetic_order": "antiferromagnetic", "kind_of_order_is_decided_in_this_method": false}, "notes_on_the_results": {"notes": ["In 10²¹ V/m², Vzz comes out as −3.43 (asymmetry 0.05) at U. That isn't given as a value, since the f shell may be partly filled, and this calculation can't be relied on for which of its orbitals are filled.", "The remaining notes are on the crystal's structure and ground state.", "In r²SCAN+rVV10, a gap as narrow as this crystal's is often half the real one, or less."]}, "run_times": {"this_property": ["r²SCAN+rVV10 single point with electric field gradients, with its SCF unconverged (32 atoms, 256 k-points, spin-polarised): 38 min on 16 vCPUs (AMD EPYC).", "r²SCAN+rVV10 single point with electric field gradients (32 atoms, 256 k-points, spin-polarised): 38 min on 32 vCPUs (AMD EPYC).", "Together these used 30 vCPU-hours."]}}